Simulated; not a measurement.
{"formula": "ScAuGe", "space_group": "Pnma", "property": "optical response and colour of a metal", "method": {"name": "r²SCAN", "program": "dft", "known_error": "In our tests on 21 metals, its reflectance near 633 nm missed the measured one by 4 percentage points in the median, but by 19 to 28 in copper, TiN and AuAl₂, and in an earlier test by 38 in VN."}, "notes": ["The spectrum is that of independent particles, without local fields or spin–orbit coupling. The free electrons' damping isn't calculated, but taken as 0.1 eV. The transitions between bands are smeared by 0.1 eV, and their lifetimes, which would smooth peaks and dips, are left out.", "A reflectance is a flat surface's at normal incidence, and the colour is that of its mirror reflection in daylight. They and ε are means over polarisations. The film is free-standing and has that mean ε, and the sunlight is AM1.5G. The sphere is far smaller than the wavelength, and a value for a range is a mean over photon energy.", "r²SCAN puts the filled d bands of Au too high, so any transitions from them begin too low, in a true metal by some tenths of an eV."], "caution": "Some of these results are doubtful; see the notes after them.", "structure": {"cell": {"a": 6.81, "b": 4.095, "c": 7.821}, "sites": [["Sc", "4c", 0.0295, 0.25, 0.1844], ["Au", "4c", 0.1482, 0.25, 0.5613], ["Ge", "4c", 0.2399, 0.25, 0.8783]], "relaxed_in": "r²SCAN", "starting_structure": "a calculated one from the Open Quantum Materials Database"}, "values": {"unscreened_plasma_energy_of_free_electrons_eV": null, "polarisation_of_plasmon_and_onset": "none, as they are those of the mean ε", "lowest_plasmon_eV": null, "interband_onset_eV": null, "reflectance_percent": {"450 nm": 53, "550 nm": 55, "633 nm": 55, "650 nm": 55}, "permittivity_at_633_nm": {"ε1": 9.8, "ε2": 27}, "interband_ε2": {"0.5 eV": 18, "0.75 eV": 21, "1 eV": 22, "1.25 eV": 26, "1.5 eV": 28, "2 eV": 27, "3 eV": 18, "5 eV": 8.9}, "colour_CIELAB": {"L*": 79, "a*": 1, "b*": 2, "C*": 2}, "sunlight_absorbed_by_an_opaque_piece_percent": 46, "daylight_through_a_10_nm_film_percent": 18, "width_of_hyperbolic_range_eV": 0.0, "absorption_of_a_small_sphere_in_water_um2_per_um3": {"400 to 700 nm": 11, "700 to 1350 nm": 2.9}, "mean_interband_ε2_from_800_to_2500_nm": 23}, "ground_state": {"method": "r²SCAN", "program": "dft", "energy_above_hull_meV_per_atom": 27, "magnetic_order": "none"}, "notes_on_the_results": {"notes": ["In this method it is a semimetal, whose few free carriers depend on how the Fermi level is smeared. Their plasma energy comes out about 1.1 eV (0.7 along a, 1.5 along b and 1.1 along c), which is too rough to count as a value, and the plasmon gets none either.", "Up to 8 eV, the mean ε₂ of the transitions between bands has a local peak of 29 at 1.6 eV. It is already over 1 at 0.3 eV, the lowest energy that is looked at, so no onset is given.", "At 633 nm, depending on the polarisation, it reflects 55% along a, 53% along b and 57% along c, a contrast of 4 points.", "The absorption of a small sphere of it in water has no strong, clear peak between 0.5 and 5 eV, but rises to 58 μm² per μm³ by 5 eV. The sphere's plasmon needs ε₁ near −3.5 and a small ε₂.", "From 2.70 eV to 3.91 eV, ε₁ is negative for one polarisation and positive for another, and that is the widest of several such stretches. But to count as hyperbolic it has to be larger in size than ε₂ in both, and no such range is 0.05 eV wide. Within that stretch it comes nearest at 2.89 eV, where ε is 3.2 + 18i along a, −0.69 + 17i along b and −3.9 + 22i along c.", "The remaining notes are on the crystal's structure and ground state.", "The crystal lies 27 meV per atom above another structure of this formula, a measured one (COD 1510169) in space group P6_3mc.", "The ground state's bands, in r²SCAN, touch or overlap only slightly, and that functional can close a real gap."]}, "run_times": {"this_property": ["r²SCAN single point with independent-particle optics (12 atoms, 280 k-points, 140-point k-mesh for the optics, 172 bands, k·p interpolation between the k-points): 1.9 min on 4 vCPUs (Intel Xeon)."]}}